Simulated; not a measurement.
{"formula": "LuPO4", "space_group": "I4_1/amd", "property": "the elastic constants, and the bulk, shear and Young's moduli, in a hybrid", "method": {"name": "small strains in a hybrid, starting from the crystal as relaxed in r²SCANh", "program": "dft", "run_in": "r²SCANh", "as_run": ["The DFT code strained the relaxed crystal in r²SCANh. Its stresses are corrected for a coarse k-mesh by runs of r²SCAN."], "in_general": "The crystal is strained slightly along each independent direction, in the hybrid that relaxed it and its own magnetic order. Each cell's atoms are relaxed on a coarse k-mesh, and r²SCAN's change of stress on a fine one corrects for that, except in a magnetic or correlated insulator, or where a strain nearly closes r²SCAN's gap. The moduli are Hill's means at 0 K. The DFT code relaxes the crystal and each strained cell's atoms, and gives the stresses. Our own scripts combine them and fit the constants."}, "notes": ["The DFT code strained the relaxed crystal in r²SCANh. Its stresses are corrected for a coarse k-mesh by runs of r²SCAN."], "caution": "Some of these results are doubtful; see the notes after them.", "values": {"bulk_modulus_in_GPa": 165, "shear_modulus_in_GPa": 77, "Young's_modulus_in_GPa": 199}, "structure": {"origin_choice": 2, "cell": {"a": 6.789, "c": 5.945}, "sites": [["Lu", "4a", 0, 0.75, 0.125], ["P", "4b", 0, 0.25, 0.375], ["O", "16h", 0, 0.0736, 0.2133]], "relaxed_in": "r²SCANh", "starting_structure": "a measured one from the Crystallography Open Database"}, "notes_on_the_results": {"notes": ["Elastic constants in GPa (atoms relaxed under strains of about 1%, x along a and y in the plane of a and b): C₁₁ = 308, C₁₂ = 33.3, C₁₃ = 108, C₃₃ = 405, C₄₄ = 87.9, C₆₆ = 24.1.", "A polycrystal, by Hill's mean: bulk modulus 165 GPa, shear modulus 76.8 GPa, Young's modulus 199 GPa, Poisson's ratio 0.30. The crystal is so anisotropic that the mean is only a rough guide, since Reuss's and Voigt's bounds put the shear modulus between 62.2 and 91.4 GPa.", "Held at r²SCANh's lattice and not its own, and with its atoms relaxed, r²SCAN gives a bulk modulus of 166 GPa and a shear modulus of 76.4 GPa."]}, "run_times": {"this_calculation": ["r²SCAN relaxation in a fixed cell for the elastic constants, 3 runs (12 atoms, 5×5×5 k-mesh): from 9 s to 17 s (both of those: 3 steps) on 4 vCPUs, summing to 39 s.", "r²SCAN relaxation in a fixed cell for the elastic constants, 2 runs (12 atoms, 5×5×5 k-mesh, 5 steps): 7 to 8 s each on 16 vCPUs (AMD EPYC).", "r²SCANh relaxation in a fixed cell for the elastic constants, 4 runs (12 atoms, 3×3×3 k-mesh): from 8 s (3 steps) to 10 s (2 steps) on 16 vCPUs (AMD EPYC), summing to 36 s.", "r²SCAN single point for the elastic constants, 8 runs (12 atoms): from 3 s (3×3×3 k-mesh) to 9 s (5×5×5 k-mesh) on 4 vCPUs, summing to 45 s.", "Together these used 19 vCPU-minutes."]}}